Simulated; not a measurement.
{"formula": "MgCd3O4", "space_group": "Cmmm", "property": "spin–orbit splittings at the band edges", "method": {"name": "r²SCAN with spin–orbit coupling", "program": "dft", "known_error": "In our tests on 11 semiconductors with no atom heavier than tellurium, r²SCAN's split-off energies were typically 5% under the measured ones (in Carrier and Wei, arXiv:cond-mat/0403409), while its gaps are usually too narrow, and its spin splittings have had only one test against measurement (Sakano et al., arXiv:1205.3005)."}, "notes": ["The bands, and so the gap, were made self-consistent with spin–orbit coupling, with no atom moved.", "The crystal has an inversion, which with time reversal keeps every level twofold, so no band's spins are split.", "The remaining notes are on the crystal's structure and ground state.", "The gap of an oxide of Zn, Cd, In or tetravalent Sn in r²SCAN is often half the real one."], "caution": "The crystal's structure or ground state is in some doubt; see the notes after the results.", "structure": {"cell": {"a": 6.524, "b": 9.219, "c": 3.245}, "sites": [["Mg", "2a", 0, 0, 0], ["Cd", "2b", 0.5, 0, 0], ["Cd", "4f", 0.25, 0.25, 0.5], ["O", "4h", 0.2318, 0, 0.5], ["O", "4i", 0, 0.237, 0]], "relaxed_in": "r²SCAN", "starting_structure": "a guess, made by putting other elements into another crystal's structure, and relaxing or resizing it with learned potentials"}, "values": {"r²SCAN_gap_without_the_coupling_eV": 0.51, "r²SCAN_gap_with_the_coupling_eV": 0.5, "valence_top_at": "Γ", "conduction_bottom_at": "Γ", "valence_spin_splitting_meV": 0, "valence_spin_splitting_coefficient_α_eV_Å": 0, "conduction_spin_splitting_meV": 0, "conduction_spin_splitting_coefficient_α_eV_Å": 0}, "ground_state": {"method": "r²SCAN", "program": "dft", "energy_above_hull_meV_per_atom": 61, "magnetic_order": "none"}, "notes_on_the_results": {"notes": ["Without the coupling, neither edge is a threefold level that lies clear of the other bands, so no split-off energy is given.", "The remaining notes are on the crystal's structure and ground state.", "Learned potentials relaxed some other structures of this formula and put them higher, and DFT didn't calculate them, so one may still be lower."]}, "run_times": {"this_property": ["r²SCAN+SOC single point with band energies (8 atoms, 144 k-points, with a search for the band edges over many further k-points): 6 s on 16 vCPUs (AMD EPYC)."]}}